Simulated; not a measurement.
{"formula": "GaSb2O6", "space_group": "P4_2/mnm", "property": "Mössbauer parameters", "of": {"nucleus": "121Sb"}, "method": {"name": "r²SCAN", "program": "dft", "known_error": "In our tests its isomer shifts missed 16 measured ones by 0.5 mm/s on average, and its quadrupole couplings missed 83 measured ones of various elements, three of them Sb's, by 10% in the median."}, "notes": ["The parameters are for atoms at rest. Velocities are for the γ ray of 37.13 keV. The coupling is eQVzz, for the ground level's tabulated quadrupole moment Q of −543 mb (Stone, IAEA, INDC(NDS)-0833, 2021).", "The isomer shift is against InSb, from the density at the nucleus by a straight line that is fitted to the measured shifts of 16 sites. In our tests that line put InSb itself at +0.47 mm/s, and not at zero. How well it ranks similar crystals hasn't been tested.", "Spin–orbit coupling is left out, which can move the gradients at and beside Sb. In our tests it moved some heavy elements' by next to nothing, and Bi's in Bi₂Se₃ by over half.", "Where the asymmetry is near 1, the signs and Vzz's axis say little."], "caution": "The crystal's structure or ground state is in some doubt; see the notes after the results.", "structure": {"cell": {"a": 4.715, "c": 9.469}, "sites": [["Ga", "2a", 0, 0, 0], ["Sb", "4e", 0, 0, 0.3329], ["O", "4f", 0.3026, 0.3026, 0], ["O", "8j", 0.3077, 0.3077, 0.336]], "relaxed_in": "r²SCAN", "starting_structure": "a calculated one from the Alexandria database"}, "values": {"sites": {"Sb": {"isomer_shift_mm_per_s": 2.56, "quadrupole_coupling_mm_per_s": 1.95, "Vzz_1e21_V_per_m2": 4.45, "asymmetry": 1.0}}}, "ground_state": {"method": "r²SCAN", "program": "dft", "energy_above_hull_meV_per_atom": 117, "magnetic_order": "none"}, "notes_on_the_results": {"notes": ["At Sb the asymmetry is so near 1 that the quadrupole coupling and Vzz have no sign.", "By Löwdin's projections, Sb's valence shell holds 1.22 s and 1.71 p electrons, of which the p orbital along the axis of Vzz holds 0.56 electrons, and the two across it 0.58 each on average. These counts move charge from anions to cations, so they compare only between sites with like neighbours, and to about 0.03 electron. In our tests an imbalance of under 0.2 electron followed the gradient poorly. In a few test crystals an s electron was worth about −19 mm/s of shift, and a p electron +1.", "The remaining notes are on the crystal's structure and ground state.", "By the formula's charges, its Sb has a partly filled s shell, so in the real crystal those ions may split into two valences and open a gap. In our tests BaBiO₃, SrBiO₃ and BiO₂ were metals with one Bi site, but had gaps in lower forms with two."]}, "run_times": {"this_property": ["r²SCAN single point with electric field gradients (18 atoms, 968 k-points): 10 s on 16 vCPUs (AMD EPYC).", "r²SCAN single point with electric field gradients (18 atoms, 432 k-points): 22 s on 4 vCPUs (Intel Xeon).", "r²SCAN single point (18 atoms, 432 k-points): 23 s on 4 vCPUs (AMD EPYC).", "Together these used 5.7 vCPU-minutes."]}}